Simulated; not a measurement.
{"fragment": "I", "formula": "I", "covered_by": "acac*, 3 in the cell, or 1.9 a nm²", "abbreviations": {"acac": "acetylacetonate, C5H7O2"}, "face": "NiSi(111)", "about": "Part of a network of reactions for the thermal atomic layer deposition of NiSi on itself. The slab was cut from the crystal at rev-vdW-DF2's lattice (a = 5.156, b = 3.364, c = 5.600 Å), and is 8.2 Å thick, with its lowest 57% of atoms held and Ni and Si outermost. In rev-vdW-DF2 it had the lowest surface energy, by only 1 to 3%, of 39 endings of 9 low-index faces that aren't polar, each in its smallest cell, at chemical potentials midway between those of the film's equilibria with its two neighbouring solids. In rev-vdW-DF2's tests of this slab with Cl, CO and an adatom, a finer k-mesh than the energies' moved an energy of adsorption by up to 0.01 eV (0.8%), a wider cell (where the site was the same) by 0.009 eV (0.7%), and more held layers by 0.03 eV (2.3%), where the percentages are of those energies' mean size.", "method": "Plane-wave PAW DFT in our DFT code. rev-vdW-DF2 made the structures and vibrations, from starts that learned potentials proposed, and r²SCAN+rVV10, optB88-vdW and RPBE are single points on those structures. optB88-vdW is close kin to rev-vdW-DF2, so their agreement shows little. RPBE has no dispersion, so it binds large fragments too weakly, to the slab and to each other. A star marks what is adsorbed. Energies are electronic, with no zero-point energy unless they say so. PET-MAD ran with D3 dispersion. The slab is Ni56Si64, with its lowest 68 atoms held, in a cell of 1.54 nm² by 25 Å, with a dipole correction. Its k-mesh is 2×2 shifted for structures and 3×3 shifted for energies, which are extrapolated from a Gaussian smearing of 0.2 eV. Each energy had a search for lower electronic states. rev-vdW-DF2's also tested for a magnet, and the other methods have spin only where it found one. In a bond or a structure the slab's atoms are marked (s) and the layer's (l), and z is from the slab's highest atom under the layer alone. Atoms count as bonded within 1.22 times the sum of their covalent radii plus 0.1 Å, and hollows of different stacking aren't told apart. Wavenumbers are with the slab held still, so by the reduced mass the stretch of a bond to one of its atoms is too low, by up to about half where that atom is much the lighter. The layer is held still too, so the stretch of a heavy atom's bond to one of its light atoms can be several times too low. The layer's copies are spectators, and whatever the equation names is added to them. Every structure has that same count, which stay whole on the slab but are arranged anew, and its energy is taken against the layer alone, as its own search arranged it, which needn't be the lowest way. What is added can squeeze the spectators into the rest of a small cell, which can cost more than on a wide face at this coverage. Only a metal atom that is added, bare or in a complex, may bond to spectators, and not if one of its ligands is their like. Any other bond to one counts as another species, and so as another step. Whether such a layer would form, or last at a process's temperature, isn't tested here.", "the_layer_alone_in_rev-vdW-DF2": {"copies_by_their_bonds": {"C to 1 Ni; C to 1 Si; O to 1 Si (×2)": 2, "C to 1 Si (×2); O to 1 Ni; O to 1 Si": 1}}, "known_errors": ["Against 9 binding energies of H, O and small molecules on Ru, Rh and Ir, derived from measurements, the mean absolute error was 0.33 eV (29% of the mean size) in rev-vdW-DF2, 0.49 (43%) in r²SCAN+rVV10, 0.33 (29%) in optB88-vdW and 0.29 (25%) in RPBE. In rev-vdW-DF2, all of them were too strong. RPBE's error is mostly that of NH₃ and two alkanes, which it binds too weakly or not at all. In rev-vdW-DF2, 7 differences between them of over 0.2 eV (0.61 on average) were 25% off, and 100% had the right sign. So rev-vdW-DF2 missed our pass mark (0.2 eV and 25%, with differences under 50% off and 85% right in sign). Trends between faces are barely tested. No measured case had a halogen, a precursor or a large ligand, or was on Mo or a compound.", "That check is of clean faces. Among spectators only two values were checked, water's binding among O on Ru and CO's barrier to burning among O on Rh (with 0.44 of a layer, against the measured 0.5), and the mean absolute error was 0.18 eV (20% of the mean size) in rev-vdW-DF2, 0.33 (37%) in r²SCAN+rVV10, 0.18 (21%) in optB88-vdW and 0.27 (30%) in RPBE. These are too few for a pass.", "A lower arrangement may exist. A fragment that is no step's reactant has seldom had such a start.", "Of 161 random states and tops on covered faces, a search twice as long from another seed found one lower by over 0.1 eV for 29 (18%), by 1.12 eV at most, and only a higher one for 25. It found one for 1 of the 2 that had none.", "In 14 random cases with no spin in the narrower cells, VASP's r²SCAN+rVV10 gave the saddles' heights over their two ends within 0.008 eV of this program's on average (1.0% of their mean size), and 0.04 eV at worst."], "search": "The learned potential PET-MAD relaxed 64 starts, and then 32 changes to the lowest. Some were set aside, as it bonded to a spectator (2 starts). Another learned potential relaxed the lowest again. DFT relaxed 4 of the proposed structures.", "reaction": "I(g) → I*", "its_energy_eV": {"covered": {"rev-vdW-DF2": -2.79, "r²SCAN+rVV10": -2.92, "optB88-vdW": -2.8, "RPBE": -2.18, "range": "0.74 eV, 28% of their mean size (0.13 eV without RPBE)", "signs": "agree"}, "clean": {"rev-vdW-DF2": -2.8, "r²SCAN+rVV10": -2.91, "optB88-vdW": -2.8, "RPBE": -2.33}}, "rise_from_the_clean_face_eV": {"rev-vdW-DF2": 0.01, "r²SCAN+rVV10": -0.01, "optB88-vdW": 0.0, "RPBE": 0.15, "range": "0.16 eV, of values near zero (0.02 eV without RPBE)", "signs": "too near zero to tell"}, "in_rev-vdW-DF2": {"bonded": "I to 1 Si", "bonded_on_the_clean_face": "I to 1 Si", "bonds_to_the_slab_Å": {"I1–Si(s)": [2.57]}, "bader_charge_e": -0.42, "work_function_eV": {"the_layer_alone": 3.85, "with_it": 3.93}, "to_the_nearest_spectators_Å": ["I1–H(l) 2.87", "I1–H(l) 3.20", "I1–H(l) 3.51"], "structure_Å": "I1 0.00 0.00 2.38; Si(s) 0.78 0.13 -0.06; H(l) 1.89 2.13 2.73; H(l) 0.37 -3.17 2.65; H(l) 2.66 -2.28 2.12"}, "notes": ["Some of the clean face's values are from a cell of another width."], "run_times": ["a search for a fragment's layers with the learned potential PET-MAD (190 atoms): 1,984 s on 16 vCPUs (AMD EPYC).", "anneals by molecular dynamics, and relaxations with a learned potential, and not DFT (162 atoms): 159 s on one shared H100.", "relaxations with a learned potential, and not DFT, 2 runs (162 to 163 atoms): 2 s each on one shared H100.", "rev-vdW-DF2 relaxation of a slab in our DFT code, 9 runs (162 to 163 atoms): 145 to 664 s each on 16 vCPUs (AMD EPYC, Intel Xeon).", "rev-vdW-DF2 single point on a slab in our DFT code, with a search for lower electronic states, 4 runs (162 to 163 atoms): 59 to 921 s each on 16 vCPUs (AMD EPYC).", "a search for a fragment's poses with the learned potential PET-MAD (121 atoms): 129 s on 16 vCPUs (Intel Xeon).", "a search for a fragment's poses among spectators with the learned potential PET-MAD (163 atoms): 628 s on 16 vCPUs (Intel Xeon).", "r²SCAN+rVV10 single point on a slab in our DFT code, with a search for lower electronic states, 2 runs (162 to 163 atoms): 350 to 520 s each on 16 vCPUs (AMD EPYC, Intel Xeon).", "optB88-vdW single point on a slab in our DFT code, with a search for lower electronic states, 2 runs (162 to 163 atoms): 77 to 106 s each on 16 vCPUs (AMD EPYC).", "RPBE single point on a slab in our DFT code, with a search for lower electronic states, 2 runs (162 to 163 atoms): 61 to 82 s each on 16 vCPUs (AMD EPYC).", "rev-vdW-DF2 force constants of an adsorbate by finite differences in our DFT code (163 atoms): 299 s on 16 vCPUs (Intel Xeon)."]}